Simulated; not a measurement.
{"subject": "Diffusion of one N adatom on bare β-Si₃N₄(0001)", "series": ["Adatoms on bare β-Si₃N₄(0001), in which the adatom changes", "N adatoms on bare faces of compounds and semiconductors, in which the substrate changes"], "substrate": "The cell has H₁₈N₆₀Si₄₅ and one adatom, in 13.16 × 13.16 Å at 120°, and is 22.8 Å high. The slab was cut from the bulk crystal, with five atomic planes. Its lowest layers are held at the bulk's places, and their cut bonds are capped with H. Its top was annealed with the learned potential PET-MAD-S 1.6, and r²SCAN+rVV10 then chose among several forms. Its lattice constants are r²SCAN+rVV10's. This is the cleaved face, whose threefold Si and twofold N atoms have states in the gap. The crystal's own narrow channels run straight through the slab, to its held back. So a structure in which the slab's atoms have moved far can count some of that gain as binding. The clean slab was relaxed in each semilocal method, also from one random shake, which found nothing lower by over 0.02 eV.", "method": {"r²SCAN+rVV10": "Plane-wave PAW in the DFT code, with a cutoff of 510 eV (the middle of a smooth one), 2 × 2 k-points centred on Γ, Gaussian smearing of 0.01 eV extrapolated to zero, and a dipole correction. Spin is collinear, with a free moment. Each site and saddle is converged to 0.03 eV/Å on DFT's own forces, and each saddle's DFT curvature along its path is negative or nearly zero, unless a doubt says otherwise. Forces had an SCF tolerance of 1e-6 eV an atom, which is looser than the default. Each energy had the default, and the program's search for lower electronic states.", "rev-vdW-DF2": "Converged in the same way in the same cell, with a cutoff of 510 eV. Its points began at r²SCAN+rVV10's, and it had no search of its own for other sites or paths.", "PBEsol": "Converged in the same way in the same cell, with a cutoff of 510 eV. Its points began at r²SCAN+rVV10's, and it had no search of its own for other sites or paths.", "HSE06+D3(BJ)": "Single points on r²SCAN+rVV10's structures, at 510 eV, with the search for lower electronic states. D3 has its published weights, under which its coefficients can jump along a path, so the barriers are HSE06's without it. Only each route's highest saddle was repeated.", "search": "The learned potential PET-MAD-S v1.6.0 and then PET-OMAD-S v1.0.0, corrected to this case's 187 r²SCAN+rVV10 points, proposed the structures. From 17 unlike places it found 18 sites and traced 48 paths between sites. Exchange with the surface's atoms isn't covered. Every energy here is DFT's, but which sites a saddle joins, and the stability of each point in other directions, rest on that corrected potential. One more round let routes stop at minima beneath the surface that lie above the lowest site, and gave no clearly lower route on the corrected potential.", "left_out": "The energies have no zero-point or thermal part, and no spin–orbit coupling. The cell is neutral, and the surface has no defects but those named."}, "known_errors": ["Against 87 measured barriers on flat faces, mostly of metals, r²SCAN+rVV10's median error is 26% (0.08 eV), more often too high than too low, which misses our mark of 20%. Between cases that share an adatom or a substrate and differ by over 0.1 eV, it has the right order in 169 of 186 pairs, with a mean error of 47% of the mean difference. The measurements have errors too, and those of different laboratories sometimes differ severalfold. Only 9 of them aren't on metals (Ge(001), Si(001), TiO2(110), graphene), and there the median error is 31% (0.09 eV), or 26% in PBEsol.", "Against 26 measured adsorption energies of metal atoms, nearly all on metals, r²SCAN+rVV10's median error is 26% (0.53 eV; always guessing the measured median gives 15%), and it binds too strongly in 21. That misses our mark of 10%.", "A harder search from other starts, begun on another potential, was made for 19 random cases of this sort (4 slower ones, on the less symmetric faces above all, had not ended, and may do worse). It changed 1 of 18 barriers by over 0.03 eV (+0.12 eV), and 3 more had a value in only one of the searches. Rearranged structures are only met by chance, and it met one over 0.1 eV below the usual search's lowest in 4 of those cases. In one its lowest site was 0.1 eV (3%) lower.", "Thicker or wider slabs of this sort weren't tried with an adatom."], "meanings": "An adsorption energy is from the clean slab and the free atom, and is negative where the atom binds. A barrier for hopping is the highest saddle on the lowest route that was found from the adatom's lowest site to a copy of it, less that site's energy. A structure counts as rearranged, and not as a site, if an atom of the slab has left its place, or if the adatom lies over 2 Å below where it would touch the slab from above (by covalent radii).", "doubts": ["Some of these results are doubtful; see the notes after them."], "energies_eV": {"barrier for hopping, in the easiest direction": {"r²SCAN+rVV10": 2.168, "rev-vdW-DF2": 2.332, "PBEsol": 2.572, "HSE06": 2.46}, "adsorption energy": {"r²SCAN+rVV10": -3.555, "rev-vdW-DF2": -4.079, "PBEsol": -4.406, "HSE06+D3(BJ)": -3.521}}, "agreement_between_methods": ["The barrier for hopping spans 0.404 eV among these 4 methods, or 17% of their mean size.", "The adsorption energy spans 0.885 eV among these 4 methods, or 23% of their mean size.", "They agree on the sign of each energy that more than one of them gives."], "routes_in_r²SCAN+rVV10": {"barrier for hopping, in the easiest direction": "Routes of this height span the whole plane. On the corrected potential one of them has 7 moves, of 1.2, 0.5, 4.0, 0.6, 1.2, 0.5 and 1.6 Å, and advances by (0.0, 7.6) Å."}, "sites_and_saddles_in_r²SCAN+rVV10": {"lowest site": {"nearest_neighbours_A": "1 N at 1.27, 1 Si at 1.91", "height_over_the_clean_slab's_outermost_atom_A": 0.55, "most_displaced_atom_of_the_slab": "Si, by 0.53 Å", "adatom's_Bader_charge_e": -0.59, "adatom's_Hirshfeld_moment_muB": 0.01, "cell's_moment_muB": 1.0, "highest_filled_and_lowest_empty_level_at_the_sampled_k_points_from_the_vacuum_eV": {"r²SCAN+rVV10": [-6.11, -4.74], "HSE06+D3(BJ)": [-6.58, -4.27]}, "atoms_around_the_adatom_A": "N 0.00 0.00 0.00; N 0.34 -0.95 -0.76; Si -0.12 1.70 -0.85; Si 1.20 -0.43 -2.33; N 0.55 1.14 -2.34; N -1.73 1.93 -0.80; Si -0.52 -2.69 -0.65; N 0.67 3.33 -0.53; N 2.89 -0.33 -2.18; N -1.26 -2.67 -2.22; N 3.18 2.05 -0.74; N -3.47 -1.72 -0.77; N 0.68 -1.33 -3.71; Si -2.66 2.09 -2.17; N 0.71 -4.01 -0.56"}, "saddle of the hop": {"energy_over_the_lowest_site_eV": 2.168, "nearest_neighbours_A": "1 Si at 1.81", "height_over_the_clean_slab's_outermost_atom_A": 0.9, "most_displaced_atom_of_the_slab": "Si, by 0.33 Å", "adatom's_Bader_charge_e": -0.73, "adatom's_Hirshfeld_moment_muB": 1.36, "cell's_moment_muB": 1.0, "highest_filled_and_lowest_empty_level_at_the_sampled_k_points_from_the_vacuum_eV": {"r²SCAN+rVV10": [-6.26, -6.02], "HSE06+D3(BJ)": [-6.53, -5.8]}, "adatom's_rough_share_of_the_motion_along_the_path": 0.64, "atoms_around_the_adatom_A": "N 0.00 0.00 0.00; Si -1.21 0.71 -1.15; N 1.78 0.92 -1.14; N -0.56 2.40 -0.92; N -0.67 -0.04 -2.64; N -0.50 -2.47 -1.15; Si 1.06 2.38 -1.36; Si -0.04 -1.65 -2.55; N -2.86 0.83 -1.13; N 1.68 -1.49 -2.57; Si 2.34 0.08 -2.55"}, "other site 1": {"energy_over_the_lowest_site_eV": 0.044, "nearest_neighbours_A": "1 N at 1.22", "height_over_the_clean_slab's_outermost_atom_A": 0.54, "most_displaced_atom_of_the_slab": "Si, by 0.95 Å, with its neighbours 1 N at 1.71, 1 N at 1.73, 1 N at 1.80, 1 N at 1.93 Å", "adatom's_Bader_charge_e": -0.56, "adatom's_Hirshfeld_moment_muB": 0.0, "cell's_moment_muB": 1.0, "highest_filled_and_lowest_empty_level_at_the_sampled_k_points_from_the_vacuum_eV": {"r²SCAN+rVV10": [-5.51, -3.95]}, "atoms_around_the_adatom_A": "N 0.00 0.00 0.00; N -1.05 0.16 -0.60; Si 1.61 0.57 -0.90; N 1.33 -0.32 -2.33; N 1.54 2.25 -0.52; Si -1.80 0.70 -2.23; N 1.55 -2.67 -0.78; Si 2.00 -1.93 -2.22; N 3.40 0.67 -0.89; Si -3.23 -1.59 -0.90; N -2.88 -0.64 -2.28; Si 0.73 3.64 -1.01; Si 0.86 0.53 -3.72; N -0.86 0.70 -3.70; N -2.57 -3.06 -0.76; N -2.79 2.09 -2.12; N -0.41 3.42 -2.25; Si 3.34 2.42 -0.71"}, "other site 2": {"energy_over_the_lowest_site_eV": 0.24, "nearest_neighbours_A": "1 N at 1.22", "height_over_the_clean_slab's_outermost_atom_A": 0.81, "most_displaced_atom_of_the_slab": "Si, by 1.29 Å, with its neighbours 1 N at 1.74, 1 N at 1.75, 1 N at 1.85, 1 Si at 2.49 Å", "adatom's_Bader_charge_e": -0.56, "adatom's_Hirshfeld_moment_muB": 0.0, "cell's_moment_muB": 1.0, "highest_filled_and_lowest_empty_level_at_the_sampled_k_points_from_the_vacuum_eV": {"r²SCAN+rVV10": [-5.61, -4.13]}, "atoms_around_the_adatom_A": "N 0.00 0.00 0.00; N -0.95 -0.30 -0.71; Si 1.41 0.57 -1.11; N 2.04 -1.03 -1.13; Si -2.26 -1.35 -1.11; N 0.69 1.23 -2.55; N 2.46 1.98 -1.04; Si 1.52 -1.96 -2.55; N -1.67 -2.15 -2.51; N -1.80 3.36 -1.01; Si 0.22 0.45 -3.98; Si 1.64 2.66 -2.52; N -3.83 -1.00 -1.04"}}, "clean_surface": {"band_edges_on_a_Γ_centred_3x3_mesh_from_the_vacuum_eV": {"r²SCAN+rVV10": [-6.19, -3.34], "HSE06+D3(BJ)": [-6.75, -3.02]}, "the_same_at_the_k_points_of_the_adatom's_runs,_which_can_miss_the_edges": {"r²SCAN+rVV10": [-6.19, -3.35], "HSE06+D3(BJ)": [-6.75, -3.03]}}, "free_atom": {"moment_muB": {"r²SCAN+rVV10": 3.0, "rev-vdW-DF2": 3.0, "PBEsol": 3.0, "HSE06+D3(BJ)": 3.0}}, "notes_on_the_results": {"doubts": ["The search in r²SCAN+rVV10 ended with a site or path that DFT hadn't converged and that might change a barrier.", "r²SCAN+rVV10 converged on a lower minimum than the one given, which the search's last paths don't include, so it may have missed a lower site.", "In r²SCAN+rVV10 a path between sites that is lower than the hop leads down into a rearranged structure, on the corrected potential. It wasn't counted as a hop, so the atom may well sink or react before it hops, and no rates are given."]}, "run_times": ["r²SCAN+rVV10 relaxation of a clean slab (123 atoms): 97 s on 16 vCPUs (AMD EPYC).", "search for sites and paths on the learned potential PET-MAD-S v1.6.0 (124 atoms): 1,295 s on 16 vCPUs (AMD EPYC).", "r²SCAN+rVV10 single points that steer the search in the DFT code, 28 runs (124 atoms): 67 to 549 s each on 16 vCPUs (AMD EPYC, AMD EPYC 9755, Intel Xeon, Intel Xeon 6975P-C).", "search for sites and paths on the learned potential PET-OMAD-S v1.0.0, corrected to the DFT points so far, 13 runs (124 atoms): 760 to 12,279 s each on 16 vCPUs (AMD EPYC, Intel Xeon).", "r²SCAN+rVV10 points that settle a minimum, and its search for lower states, in the DFT code, 7 runs (124 atoms): 286 to 2,256 s each on 16 vCPUs (AMD EPYC, AMD EPYC 9755, Intel Xeon).", "r²SCAN+rVV10 points that settle a saddle, and its search for lower states, in the DFT code, 7 runs (124 atoms): 197 to 3,707 s each on 16 vCPUs (AMD EPYC, Intel Xeon, Intel Xeon 6975P-C).", "r²SCAN+rVV10 single points that steer the search in the DFT code, 5 runs (124 atoms): 17 to 38 s each on one H100.", "r²SCAN+rVV10 points that settle a saddle, and its search for lower states, in the DFT code (124 atoms): 84 s on one H100.", "r²SCAN+rVV10 points that settle a minimum, and its search for lower states, in the DFT code (124 atoms): 74 s on one H100.", "r²SCAN+rVV10 single point of a clean slab, with the search for lower states, in the DFT code (123 atoms): 93 s on 16 vCPUs (AMD EPYC).", "r²SCAN+rVV10 states of a free atom in the DFT code (1 atoms): 41 s on 8 vCPUs (AMD EPYC).", "r²SCAN+rVV10 single point of a clean slab, for its band edges, in the DFT code (123 atoms): 9 s on one H200.", "r²SCAN+rVV10 single points for the adatom's vibrations in the DFT code, 2 runs (124 atoms): 26 to 40 s each on one H100.", "rev-vdW-DF2 relaxation of a clean slab, 2 runs (123 atoms): 43 to 146 s each on 16 vCPUs (AMD EPYC).", "rev-vdW-DF2 single point of a clean slab, with the search for lower states, in the DFT code (123 atoms): 86 s on 16 vCPUs (AMD EPYC).", "rev-vdW-DF2 states of a free atom in the DFT code (1 atoms): 34 s on 8 vCPUs (AMD EPYC).", "rev-vdW-DF2 points that settle a minimum, and its search for lower states, in the DFT code, 3 runs (124 atoms): 38 to 41 s each on one H100.", "rev-vdW-DF2 points that settle a saddle, and its search for lower states, in the DFT code (124 atoms): 57 s on one H100.", "PBEsol relaxation of a clean slab, 2 runs (123 atoms): 29 to 96 s each on 16 vCPUs (AMD EPYC).", "PBEsol single point of a clean slab, with the search for lower states, in the DFT code (123 atoms): 79 s on 16 vCPUs (AMD EPYC).", "PBEsol states of a free atom in the DFT code (1 atoms): 15 s on 8 vCPUs (AMD EPYC).", "PBEsol points that settle a minimum, and its search for lower states, in the DFT code, 3 runs (124 atoms): 31 to 45 s each on one H100.", "PBEsol points that settle a saddle, and its search for lower states, in the DFT code (124 atoms): 59 s on one H100.", "HSE06+D3(BJ) single point of a clean slab, with the search for lower states, in the DFT code (123 atoms): 34 s on one H100.", "HSE06+D3(BJ) states of a free atom in the DFT code (1 atoms): 25 s on 8 vCPUs (AMD EPYC).", "HSE06+D3(BJ) single point of a clean slab, for its band edges, in the DFT code (123 atoms): 9 s on one H100.", "HSE06+D3(BJ) single points, with the search for lower states, in the DFT code (124 atoms): 60 s on one H100."]}